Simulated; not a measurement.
{"formula": "ZrTiSi", "space_group": "P4/nmm", "property": "magnetic moments under pressure", "method": {"name": "r²SCAN, from cells of slightly less and more volume with the shape and atoms relaxed, at 0 K", "program": "dft", "known_error": "In our tests of r²SCAN on three strongly magnetic metals, the net moment's fall with pressure was within 12% of the measured one in two of them, but three times too small in YFe₂, and in 29 crystals whose d ln m/d ln V was 1 or more, another meta-GGA found no magnetic order in half, and typically differed by a factor of two in the rest."}, "notes": ["The remaining notes are on the crystal's structure and ground state.", "r²SCAN can give a metal moments that are too large, or that the real one lacks, and can choose the wrong order."], "caution": "The crystal's structure or ground state is in some doubt; see the notes after the results.", "structure": {"origin_choice": 2, "cell": {"a": 3.8, "c": 7.361}, "sites": [["Zr", "2c", 0.25, 0.25, 0.3588], ["Ti", "2a", 0.75, 0.25, 0], ["Si", "2c", 0.25, 0.25, 0.7422]], "relaxed_in": "r²SCAN", "starting_structure": "a calculated one from the Open Quantum Materials Database"}, "values": {"log_moment_slope_with_log_volume": 1.22, "hydrostatic_bulk_modulus_GPa": 136}, "ground_state": {"method": "r²SCAN", "program": "dft", "energy_above_hull_meV_per_atom": 9, "magnetic_order": "antiferromagnetic", "kind_of_order_is_decided_in_this_method": false}, "notes_on_the_results": {"notes": ["With 2% less and more volume (steps of 0.02 in ln V), and the shape and atoms relaxed, in the same magnetic order, the pressure changes by +2.82 and −2.61 GPa, which is a bulk modulus of 136 GPa. Each 1% of volume changes a by 0.36% and c by 0.27%.", "The integral of the spin density's size, which is 0.31 μB per atom, changes by −2.42% when squeezed and by +2.46% when stretched, so d ln m/d ln V is 1.22.", "The remaining notes are on the crystal's structure and ground state.", "The crystal lies 9 meV per atom above another structure of this formula, one from OQMD in space group P-62m.", "The magnetic order is undecided, since the lowest states are too close to rank with confidence.", "In its magnetic order, a distortion strains the crystal by up to 0.4% and shifts atoms by up to 0.01 Å, which is averaged out in the structure that is given."]}, "run_times": {"this_property": ["r²SCAN relaxation in a fixed cell, 6 runs (24 atoms, 210 k-points, spin-polarised): from 75 s (2 steps) to 2.4 min (4 steps) on 16 vCPUs (AMD EPYC), summing to 11 min."]}}